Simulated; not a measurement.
{"formula": "SrSn2Bi2", "space_group": "P2_1/m", "property": "orbital make-up of the electronic states", "method": {"name": "r²SCAN+rVV10, with Löwdin's projections of the states", "program": "our DFT code", "known_error": "In our tests on 61 crystals, our DFT code and VASP agreed within 0.05 eV on a centre and 1 point on a share nine times in ten, but another choice of orbitals often changes a share by 10 to 60% of itself, and typically moves a centre by 0.1 eV, or by 0.3 for an early metal's d and 0.7 for a metal's p."}, "notes": ["Our DFT code projects the states on free atoms' orbitals, made orthogonal by Löwdin's method, and our own script averages over energy, so counts and shares are approximate.", "A shell's centre is the mean energy of the middle 80% of its filled states, over all its element's atoms, and its marks are the means around their 10% and 90% points. Its count includes its share of the bonds, so a formally empty shell has one too.", "Energies are from the Fermi level, and states are counted down to −17 eV. A shell may have gaps between its marks, so its centre is a mean and needn't be a level. Weight in a distant band can pull a mark far out, and the centre too.", "Densities of states are of both spins, and are converged to about 5%, except beside narrow peaks and in dips. Those at the Fermi level are averaged over about 0.1 eV, so beside a steep edge they take in its tail.", "The rest of the states lies in shells that aren't named, such as most elements' outer s, or in no orbital, as between the atoms. Most metals' empty p shells aren't projected on, so their neighbours' counts and shares take in part of that weight.", "The empty d shell of Sr is projected on for the shares, and not for the counts.", "The d shell of Sr is wide enough to take in part of the neighbours' states, so its weight at the Fermi level can be too high.", "These states are calculated without spin–orbit coupling, which would split Bi 6p and Sn 5p."], "caution": "The crystal's structure or ground state is in some doubt; see the notes after the results.", "structure": {"cell": {"a": 5.311, "b": 4.535, "c": 13.318, "beta": 101.08}, "sites": [["Sr", "2e", 0.1227, 0.25, 0.2947], ["Sn", "2e", 0.5354, 0.25, 0.1043], ["Sn", "2e", 1.0865, 0.25, 0.9303], ["Bi", "2e", 0.3931, 0.25, 0.7322], ["Bi", "2e", 0.6989, 0.25, 0.487]], "relaxed_in": "r²SCAN+rVV10", "starting_structure": "a calculated one from the Alexandria database"}, "values": {"filled_shells": {"Sn 5s": {"electrons_per_atom": 1.6, "centre_eV": -6.83, "lower_mark_eV": -10.0, "upper_mark_eV": -1.9}, "Sn 5p": {"electrons_per_atom": 2.5, "centre_eV": null, "lower_mark_eV": null, "upper_mark_eV": -0.7}, "Bi 6s": {"electrons_per_atom": 1.9, "centre_eV": -10.91, "lower_mark_eV": -12.2, "upper_mark_eV": -6.8}, "Bi 6p": {"electrons_per_atom": 3.6, "centre_eV": -2.45, "lower_mark_eV": -5.3, "upper_mark_eV": -0.7}}, "states_at_the_fermi_level_per_eV_per_atom": 0.36, "mean_states_per_eV_per_atom_in_ranges_from_the_fermi_level": {"−1.5 to 0 eV": 0.49, "−0.3 to 0 eV": 0.35, "0 to 0.3 eV": 0.39, "0 to 1.5 eV": 0.51}, "shares_at_the_fermi_level_percent": {"Bi 6p": 45, "Sn 5p": 28, "Sr 4d": 12, "Sn 5s": 7, "Bi 6s": 3, "the rest": 5}, "states_at_the_fermi_level_per_eV_per_atom_of_its_element": {"Sr 4d": 0.22, "Sn 5s": 0.061, "Sn 5p": 0.26, "Bi 6s": 0.032, "Bi 6p": 0.4}}, "ground_state": {"method": "r²SCAN+rVV10", "program": "our DFT code", "energy_above_hull_meV_per_atom": 90, "magnetic_order": "none"}, "notes_on_the_results": {"notes": ["Part of Sn 5p lies far down, among the s bands, which pull its lower mark down to −8.5 eV, and can pull its centre too, which comes out at −3.14 eV, so neither is given as a value.", "Within 1.5 eV of the Fermi level the density of states, per eV and atom and averaged over about 0.1 eV, is highest (0.63) at −1.35 eV. Within 1.5 eV of the Fermi level it is lowest (0.33) at −0.30 eV.", "The remaining notes are on the crystal's structure and ground state.", "The crystal's relaxation moved far from the starting structure.", "Another structure of this formula, one built by analogy with a form of SrSn₂As₂, in space group R-3m, lies 34 meV per atom below the crystal."]}, "run_times": {"this_property": ["Our DFT code, r²SCAN+rVV10 single point with density of states, 2 runs (10 atoms, 168 k-points, 975-point k-mesh for the density of states): 46 to 47 s each on 16 vCPUs (AMD EPYC).", "Of these, the runs added for the analysis of the shells (methods run: r²SCAN+rVV10) used 13 vCPU-minutes.", "Of these, the runs added for the analysis of the Fermi level (methods run: r²SCAN+rVV10) used 12 vCPU-minutes.", "A calculation may also rest on runs that weren't added for it."]}}